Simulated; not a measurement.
{"formula": "KMnNpO6", "space_group": "P312", "property": "magnetic ground state among collinear orders", "method": {"name": "r²SCAN", "program": "dft", "known_error": "On insulators without a U in our tests, it told rightly whether a magnet has a net moment or is an antiferromagnet in 124 of 135, missed measured ordered moments by 0.4 μB on average, and gave an order to 9 of 22 that really have none."}, "notes": ["The moments are spins alone, and a site's is that within a sphere whose radius is about 0.4 of its atom's shortest bond.", "The values with spin–orbit coupling rest on a further run, with no atom moved and the spins started along c. All the others leave it out.", "With spin–orbit coupling a gap in r²SCAN is usually too narrow, so it needn't be nearer the real one than the gap without.", "The nearest spins form triangles, whose three spins can't all be opposed. So a non-collinear order, which this search leaves out, may be lower."], "caution": "Some of these results are doubtful; see the notes after them.", "values": {"magnetic_order": "antiferromagnetic", "kind_of_order_is_decided_in_this_method": true, "net_moment_μB_per_formula_unit": 0.0, "site_moments_μB": {"Mn": [2.42, -2.42], "Np": [0.03, -0.03]}, "with_spin_orbit": {"sizes_of_spin_moments_μB": {"Mn": 2.42}}, "without_it_on_the_same_k_points": {"sizes_of_spin_moments_μB": {"Mn": 2.42}}, "list_of_orders": [{"order": "the ground state's order (spins opposed in 2/3 of the Mn–Mn pairs at 5.24 Å and all at 5.91 Å)", "energy_meV_per_magnetic_atom": -1.9}, {"order": "spins opposed in 2/3 of the Mn–Mn pairs at 5.24 Å and none at 5.91 Å", "energy_meV_per_magnetic_atom": -1.9}, {"order": "parallel spins", "energy_meV_per_magnetic_atom": 0}, {"order": "spins opposed in none of the Mn–Mn pairs at 5.24 Å and all at 5.91 Å", "energy_meV_per_magnetic_atom": 0.0}]}, "structure": {"cell": {"a": 5.236, "c": 5.912}, "sites": [["K", "1a", 0, 0, 0], ["Mn", "1d", "1/3", "2/3", 0.5], ["Np", "1f", "2/3", "1/3", 0.5], ["O", "6l", 0.0163, 0.3845, 0.6781]], "relaxed_in": "r²SCAN", "starting_structure": "a calculated one from the Alexandria database"}, "ground_state": {"method": "r²SCAN", "program": "dft", "energy_above_hull_meV_per_atom": 108}, "notes_on_the_results": {"notes": ["By their coarse meshes of k-points, the list's energies can be several meV off.", "Spins are opposed in 2/3 of the Mn–Mn pairs at 5.24 Å and in all at 5.91 Å. The spins form alternating (101) layers, 3.6 Å apart.", "This is the lowest state found from five collinear starts. The list's distances and energies, per Mn, are from rougher runs with fewer k-points, on the structure relaxed from parallel spins. With the full k-points, and relaxed only where that promised a gain, this state lies 1.9 meV per Mn below parallel spins. Relaxing this order promised next to no gain, so its structure is the one to which the parallel start relaxed. The list leaves out the state without moments, which lies at +2106.", "Without a U, the gap in r²SCAN of a compound with moments on an open d shell can be several times too narrow."]}}